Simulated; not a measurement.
{"formula": "K2RhF6", "space_group": "P-3m1", "property": "electric field gradients and quadrupole couplings", "method": {"name": "r²SCAN", "program": "dft", "known_error": "In our tests on 74 crystals, none a known magnet or with a U, 83 quadrupole couplings lay typically 10% from the measured ones, but small ones can be far off, and in four salts with nearly degenerate d orbitals Fe's Mössbauer splittings were mostly 1.6 to 3 times too large."}, "notes": ["The gradients are for atoms at rest. Vzz is the tensor's principal value of largest size. A coupling is the size of eQVzz/h, for the isotope's tabulated quadrupole moment Q (Stone, IAEA, INDC(NDS)-0833, 2021).", "The gradients are those of the magnetic state, whose order, uneven filling of the orbitals or slight distortion can give a site a gradient or an asymmetry that the structure's symmetry forbids. Where it makes a site's atoms differ, the largest is given. An NQR line leaves out the hyperfine field of that order, which would split it.", "The remaining notes are on the crystal's structure and ground state.", "r²SCAN can choose the wrong magnetic order, or give one to a crystal that really has none."], "caution": "The crystal's structure or ground state is in some doubt; see the notes after the results.", "structure": {"cell": {"a": 5.716, "c": 4.61}, "sites": [["K", "2d", "1/3", "2/3", 0.286], ["Rh", "1a", 0, 0, 0], ["F", "6i", 0.1618, 0.8382, 0.7707]], "relaxed_in": "r²SCAN", "starting_structure": "a calculated one from the Materials Project"}, "values": {"sites": {"K": {"Vzz_1e21_V_per_m2": 0.072, "asymmetry": 0.0, "Vzz_axis": "along c", "isotope": "39K", "quadrupole_coupling_size_MHz": 0.105, "highest_NQR_line_MHz": 0.052}, "Rh": {"Vzz_1e21_V_per_m2": 22.4, "asymmetry": 0.0}, "F": {"Vzz_1e21_V_per_m2": 16.5, "asymmetry": 0.2}}}, "ground_state": {"method": "r²SCAN", "program": "dft", "energy_above_hull_meV_per_atom": 0, "magnetic_order": "antiferromagnetic"}, "notes_on_the_results": {"notes": ["The remaining notes are on the crystal's structure and ground state.", "Learned potentials relaxed some other structures of this formula and put them higher, and DFT didn't calculate them, so one may still be lower.", "Without a U, the gap in r²SCAN of a compound with moments on an open d shell can be several times too narrow.", "The ground state leaves out spin–orbit coupling, which is strong on Rh, and can change or remove the moments, and with them the order and any gap."]}, "run_times": {"this_property": ["r²SCAN single point with electric field gradients (18 atoms, 192 k-points, spin-polarised): 11 s on 16 vCPUs (AMD EPYC)."]}}